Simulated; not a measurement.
{"formula": "NiTiO3", "space_group": "R-3", "property": "relaxed structure and ground state", "method": {"name": "PBE+D3", "program": "dft", "in_general": "The crystal is relaxed with density functional theory in a plane-wave PAW code, using PBE+D3, with spin. That is PBE, a GGA functional, with the D3(BJ) correction for dispersion forces. DFT starts from a learned potential's guess (PET-MAD or PET-OMat) where that lies near the starting structure, and from the starting structure too where the guess goes far. A few collinear magnetic orders are tried wherever a moment survives, and the relaxation keeps the starting symmetry unless such an order lowers it. All this is at 0 K, for perfectly ordered crystals, without zero-point energy, spin–orbit coupling or a Hubbard U."}, "caution": "Some of these results are doubtful; see the notes after them.", "values": {"volume_Å3_per_atom": 10.03, "density_g_per_cm3": 5.12, "formation_energy_eV_per_atom": -2.1, "band_gap_eV": 1.17, "least_direct_gap_eV": 1.29, "magnetic_order": "antiferromagnetic", "net_spin_moment_μB_per_formula_unit": 0.0, "largest_atomic_spin_moment_μB": 1.49}, "structure": {"cell": {"a": 5.038, "c": 13.693}, "sites": [["Ni", "6c", 0, 0, 0.1508], ["Ti", "6c", 0, 0, 0.3564], ["O", "18f", 0.0124, 0.6978, 0.2525]], "relaxed_in": "PBE+D3", "starting_structure": "a measured one from the Crystallography Open Database", "before_relaxation": {"space_group": "R-3", "cell": {"a": 5.032, "c": 13.792}, "sites": [["Ni", "6c", 0, 0, 0.1494], ["Ti", "6c", 0, 0, 0.3555], ["O", "18f", 0.0178, 0.7027, 0.2545]]}}, "measured": ["Measured at an unlisted temperature: a = 5.032 Å and c = 13.792 Å (Liferovich and Mitchell, Physics and Chemistry of Minerals, 2005; COD 9007389). The relaxed volume is 0.5% smaller. In the measured cell, the relaxed fractional coordinates put every atom within 0.04 Å of its measured place."], "notes_on_the_results": {"notes": ["Relaxed NiTiO₃: space group R-3, 10 atoms in the primitive cell, 10.03 Å³ per atom, 5.12 g/cm³", "Neighbours: Ni has 6 O (3 at 2.03 and 3 at 2.09 Å) [NiO₆ octahedron, angles 80 to 100°]. Ti has 6 O (3 at 1.88 and 3 at 2.11 Å) [TiO₆ octahedron, uneven bonds, angles 79 to 103°]. O has 2 Ti at 1.88 and 2.11 Å and 2 Ni at 2.03 and 2.09 Å. The shortest Ni–Ti distance is 2.81 Å, Ni–Ni 2.94 Å and Ti–Ti 2.98 Å.", "Formation energy: −2.100 eV per atom, from ferromagnetic fcc Ni (space group Fm-3m), ω-Ti (space group P6/mmm; PBE+D3 puts this form 15 meV per atom lower than hcp Ti) and O₂ molecules.", "D3's coefficients for Ni aren't steady in this crystal. As its lengths go from 85% to 102%, their change moves D3's energy by 9.7 meV per atom, by the program s-dftd3. In our tests of HSE06+D3, crystals in which it moved by over 8 meV per atom typically came out 2% larger in volume than in r²SCAN+rVV10, and others 3% smaller. So this cell and its energy may be false.", "Magnetism: antiferromagnetic, with no net moment. Spins are parallel out to 2.94 Å, and opposed in all of the Ni–Ni pairs at 4.13 Å and in none at 5.04 Å. The spins form alternating (001) layers, 4.6 Å apart. The moments within atomic spheres, whose radii are about 0.4 of each atom's shortest bond and so grow with it, are Ni ±1.49, Ti ±0.06, O ±0.09 μB.", "This is the lowest state found from nine collinear starts. On the structure relaxed from parallel spins, rougher runs with fewer k-points give the states these energies in meV per Ni, by the share of Ni–Ni pairs that are opposed: this order (none at 2.94 Å and all at 4.13 Å), −12.6; all at 2.94 Å and none at 4.13 Å, −11.1; all at 2.94 Å and all at 4.13 Å, −11.0; 2/3 at 2.94 Å and none at 4.13 Å, −9.5; parallel, 0. With the full k-points, and relaxed only where that promised a gain, this state lies 12.7 meV per Ni below parallel spins. This order promised next to none, so its structure is the one to which the parallel start relaxed. The list leaves out further states, from −7.1 up.", "Band gap (PBE+D3): 1.17 eV, indirect. The least direct gap is 1.29 eV. That is in the zone of the magnetic cell, which is twice as large as the crystal's primitive cell and folds its bands."], "on_the_method": {"caveats": ["D3's coefficients for Ni aren't steady in this crystal. As its lengths go from 85% to 102%, their change moves D3's energy by 9.7 meV per atom, by the program s-dftd3. In our tests of HSE06+D3, crystals in which it moved by over 8 meV per atom typically came out 2% larger in volume than in r²SCAN+rVV10, and others 3% smaller. So this cell and its energy may be false.", "D3's coefficients change steeply with this crystal's size, which may have given it a false cell, energy, modulus or magnetic order."]}}, "run_times": {"this_calculation": ["PBE+D3 single point, 13 runs: from 4 s (10 atoms, 4×4×4 k-mesh, light settings) to 31 s (10 atoms, 8×8×8 k-mesh, spin-polarised) on 4 vCPUs (Intel Xeon), summing to 2.4 min.", "PBE+D3 single point (20 atoms, 256 k-points, spin-polarised): 7 s on 16 vCPUs (Intel Xeon).", "PBE+D3 relaxation, 2 runs (10 atoms, 98 k-points, spin-polarised, 7 steps): 35 to 62 s each on 4 vCPUs (Intel Xeon).", "PBE+D3 single point with band energies, 2 runs (20 atoms, 256 k-points, spin-polarised): 11 s (bands at 46 k-points) and 28 s (bands at 10 k-points) on 16 vCPUs (Intel Xeon).", "s-dftd3, D3 dispersion energies at several volumes (10 atoms): 1 s on 4 vCPUs (AMD EPYC).", "Together these used 28 vCPU-minutes."]}}